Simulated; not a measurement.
{"formula": "SmNiGa4", "space_group": "Cmcm", "property": "optical response and colour of a metal", "method": {"name": "r²SCAN", "program": "our DFT code", "known_error": "In our tests on 21 metals, its reflectance near 633 nm missed the measured one by 4 percentage points in the median, but by 19 to 28 in copper, TiN and AuAl₂, and in an earlier test by 38 in VN."}, "notes": ["The spectrum is that of independent particles, without local fields or spin–orbit coupling. The free electrons' damping isn't calculated, but taken as 0.1 eV. The transitions between bands are smeared by 0.1 eV, and their lifetimes, which would smooth peaks and dips, are left out.", "A reflectance is a flat surface's at normal incidence, and the colour is that of its mirror reflection in daylight. They and ε are means over polarisations. The film is free-standing and has that mean ε, and the sunlight is AM1.5G. The sphere is far smaller than the wavelength, and a value for a range is a mean over photon energy.", "The 4f electrons of Sm are held in the core, so every transition from or to them is missing.", "The lowest plasmon is taken as the first energy at which ε₁ rises through zero with an ε₂ under 2, or under 5 if that zero is sharp. The strongest peak of energy loss can lie far higher. Over 8 eV ε₁ often grazes zero, so the plasmon can be many eV wide, and another zero could have counted. Its energy hasn't been tested against measurement.", "The remaining notes are on the crystal's structure and ground state.", "Sm is calculated as trivalent, with its 4f electrons held in the core, so their moment and levels are left out. Its PAW file is pslibrary's, regenerated with an added f projector that was set by agreement with VASP."], "values": {"unscreened_plasma_energy_of_free_electrons_eV": 4.65, "least_unscreened_plasma_energy_over_polarisations_eV": 3.55, "polarisation_of_plasmon_and_onset": "along a", "lowest_plasmon_eV": 14.4, "interband_onset_eV": null, "reflectance_percent": {"450 nm": 59, "550 nm": 58, "633 nm": 61, "650 nm": 61}, "permittivity_at_633_nm": {"ε1": -3.4, "ε2": 27}, "interband_ε2": {"0.5 eV": 83, "0.75 eV": 54, "1 eV": 39, "1.25 eV": 36, "1.5 eV": 32, "2 eV": 26, "3 eV": 18, "5 eV": 8.2}, "plasmonic_quality_−ε1/ε2_at_633_nm": 0.13, "colour_CIELAB": {"L*": 81, "a*": 1, "b*": 0, "C*": 1}, "sunlight_absorbed_by_an_opaque_piece_percent": 36, "daylight_through_a_10_nm_film_percent": 17, "width_of_hyperbolic_range_eV": 0.0, "absorption_of_a_small_sphere_in_water_um2_per_um3": {"400 to 700 nm": 12, "700 to 1350 nm": 4.1}, "mean_interband_ε2_from_800_to_2500_nm": 45}, "structure": {"cell": {"a": 4.1, "b": 15.404, "c": 6.535}, "sites": [["Sm", "4c", 0, 0.3843, 0.25], ["Ni", "4c", 0, 0.724, 0.25], ["Ga", "4a", 0, 0, 0], ["Ga", "4c", 0, 0.5742, 0.25], ["Ga", "8f", 0, 0.1883, 0.0529]], "relaxed_in": "r²SCAN", "starting_structure": "a calculated one from the Materials Project"}, "ground_state": {"method": "r²SCAN", "program": "our DFT code", "energy_above_hull_meV_per_atom": 18, "magnetic_order_without_4f_moments": "none"}, "notes_on_the_results": {"notes": ["The free electrons' plasma energy is 4.65 eV (5.3 along a, 3.6 along b and 4.9 along c). The plasmon is given for light polarised along a, where the crystal conducts best. That polarisation's ε₁ first rises through zero at 2.31 eV, but with an ε₂ of 20 that is too damped to count as a plasmon. The lowest zero that is sharp, or has little loss, is the plasmon at 14.40 eV.", "For light polarised along a, the ε₂ of the transitions between bands is already over 1 at 0.3 eV, the lowest energy that is looked at, so no onset is given. A clear window, in which it stays under 1 just above the plasmon, is looked for only where the plasmon lies under 5 eV.", "At 633 nm, depending on the polarisation, it reflects 58% along a, 62% along b and 62% along c, a contrast of 4 points.", "The absorption of a small sphere of it in water has no strong, clear peak between 0.5 and 5 eV, but rises to 64 μm² per μm³ by 5 eV. The sphere's plasmon needs ε₁ near −3.5 and a small ε₂.", "From 0.60 eV to 1.61 eV, ε₁ is negative for one polarisation and positive for another, and that is the widest of several such stretches. But to count as hyperbolic it has to be larger in size than ε₂ in both, and no such range is 0.05 eV wide. Within that stretch it comes nearest at 1.12 eV, where ε is −22 + 35i along a, 7.5 + 45i along b and −5.7 + 35i along c."]}, "run_times": {"this_property": ["Our DFT code, r²SCAN single point with independent-particle optics (12 atoms, 360 k-points, 82 empty bands): 41 min on 4 vCPUs (AMD EPYC)."]}}